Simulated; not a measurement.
{"formula": "C", "space_group": "Fd-3m", "property": "a dopant's or impurity's charge states, levels and formation energy", "of": {"defect": "Ce on C's site"}, "series": ["Guests on C's site in C (Fd-3m)", "Ce on C's site in different crystals"], "results": {"r²SCAN": {"method": {"name": "r²SCAN supercell at one k-point, searched from several starting structures in PBEsol, corrected for its size, and set against HSE06's band edges, with the energies of the states that are stable or nearly so from a larger supercell of 280 atoms", "program": "VASP 6.6.1 for the supercells and the alignment of the band edges, and our DFT code for the host's permittivities, gap in HSE06 and competing phases, with our own scripts for the search, the relaxations and the size correction", "known_error": "Levels of a 4f shell weren't checked against measurement. In r²SCAN, Eu's lay 1.1 and 2.9 eV nearer the valence band, in two crystals, than an empirical model of spectra puts them. Formation energies were checked only for 8 interstitial 3d metals in Si, and were 0.43 eV (16%) from measured ones on average, and mostly too low.", "formation_energies": "They are VASP's, all lowered by 0.04 eV, which is our DFT code's difference from it on single points at a charge of 0, each with its own elements. That is because VASP's PAW files here are lighter."}, "values": {"host_band_gap_in_HSE06_eV": 5.3, "stable_charges": [2, 1, 0, -1], "transition_levels": [{"charges": "+2/+1", "above_valence_band_eV": 0.79, "below_conduction_band_eV": 4.5}, {"charges": "+1/0", "above_valence_band_eV": 1.57, "below_conduction_band_eV": 3.73}, {"charges": "0/-1", "above_valence_band_eV": 4.78, "below_conduction_band_eV": 0.51}], "formation_energy_with_fermi_level_at_valence_band_top_eV": {"+2": 16.46, "+1": 17.25, "0": 18.82, "-1": 23.6}, "formation_energy_with_fermi_level_in_mid_gap_eV": 18.82, "growth_for_these_energies": {"favours_the_defect": "most", "chemical_potentials_from_elements_at_0_K_eV": {"Ce": -1.17, "C": 0.12}, "in_equilibrium_with": ["solid CeC₂ from the Materials Project"]}, "unpaired_electrons": {"+2": 0, "+1": 1, "0": 0, "-1": 1}, "capture_of_a_carrier": {"charge_before": 1, "captures": "electron", "zero_phonon_line_eV": 3.73, "relaxation_energy_eV": 0.5, "mean_phonon_energy_meV": 63, "huang_rhys_factor": 7.9, "classical_barrier_to_nonradiative_capture_eV": 5.26, "emission_peak_if_radiative_eV": 3.23, "emission_width_at_300_K_eV": 0.46}}, "bader_charges": {"method": "Bader's partition of r²SCAN's density in our DFT code, on VASP's structures and spins, in units of e. They are usually much smaller than formal charges.", "by_the_cell's_charge": {"+2": {"guest": 1.61, "atom_that_it_replaces": 0.0, "nearest_neighbours": [{"element": "C", "count": 4, "mean_charge": -0.28, "in_the_perfect_crystal": 0.0}]}, "+1": {"guest": 1.59, "atom_that_it_replaces": 0.0, "nearest_neighbours": [{"element": "C", "count": 4, "mean_charge": -0.3, "in_the_perfect_crystal": 0.0}]}, "0": {"guest": 1.58, "atom_that_it_replaces": 0.0, "nearest_neighbours": [{"element": "C", "count": 4, "mean_charge": -0.31, "in_the_perfect_crystal": 0.0}]}, "−1": {"guest": 1.45, "atom_that_it_replaces": 0.0, "nearest_neighbours": [{"element": "C", "count": 4, "mean_charge": -0.32, "in_the_perfect_crystal": 0.0}]}}}, "second_code": {"method": "Our DFT code repeated the stable states in r²SCAN as single points on VASP's structures and spins, with its own PAW files and its own energies of the elements. It then searched each for a lower electronic state, with the spin free and the atoms held. The structures, the band edges, any change in a larger supercell and any hydrogen-like estimate are taken from the first calculation, so those aren't checked.", "levels_above_valence_band": {"(+2/+1)": {"VASP_eV": 0.79, "dft_eV": 0.83, "difference_as_percent_of_the_gap": 0.7}, "(+1/0)": {"VASP_eV": 1.57, "dft_eV": 1.58, "difference_as_percent_of_the_gap": 0.4}, "(0/−1)": {"VASP_eV": 4.78, "dft_eV": 4.78, "difference_as_percent_of_the_gap": -0.1}}, "formation_energy_from_the_elements_in_mid_gap": {"VASP_eV": 17.57, "dft_eV": 17.54, "difference_as_percent": -0.2}, "search_by_charge": {"+2": "It found no state more than 0.05 eV lower.", "+1": "It found no state more than 0.05 eV lower.", "0": "It found no state more than 0.05 eV lower.", "−1": "It found no state more than 0.05 eV lower."}}, "g0w0": {"method": "Our DFT code ran G₀W₀ from r²SCAN, without spin–orbit coupling, on the host's own cell, with a k-mesh of 6×6×6, and on the defect's closed shells, with the supercell's 128 sites and one k-point. A closed shell's quasiparticle gives the level with the atoms held, and our own code corrects that for the cell's size, taking its charge as a point. VASP's energy of the relaxation that follows is added where an electron leaves, and subtracted where one arrives. A level that takes several electrons at once is the mean of its steps. These levels weren't converged in the cell's size or checked against measurements, and a d or f level can depend strongly on the functional from which G₀W₀ starts.", "host's_gap_eV": 5.78, "levels": {"(+2/+1)": {"r²SCAN's_level_as_percent_of_HSE06's_gap": 15, "G₀W₀'s_level_above_its_valence_band_eV": 1.1, "as_percent_of_its_gap": 19, "steps": [{"from_charge": 2, "to_charge": 1, "G₀W₀'s_level_with_the_atoms_held_eV": 1.49, "r²SCAN's_relaxation_energy_in_the_first_supercell_eV": 0.24, "change_in_a_larger_supercell_eV": -0.16}]}, "(+1/0)": {"r²SCAN's_level_as_percent_of_HSE06's_gap": 30, "doubt": "Our DFT code warned of this quasiparticle, or it mixes several of r²SCAN's orbitals.", "G₀W₀'s_level_above_its_valence_band_eV": 1.79, "as_percent_of_its_gap": 31, "steps": [{"from_charge": 0, "to_charge": 1, "G₀W₀'s_level_with_the_atoms_held_eV": 1.59, "r²SCAN's_relaxation_energy_in_the_first_supercell_eV": 0.5, "change_in_a_larger_supercell_eV": -0.3}]}, "(0/−1)": {"r²SCAN's_level_as_percent_of_HSE06's_gap": 90, "G₀W₀'s_level_above_its_valence_band_eV": 5.28, "as_percent_of_its_gap": 91, "steps": [{"from_charge": 0, "to_charge": -1, "G₀W₀'s_level_with_the_atoms_held_eV": 5.56, "r²SCAN's_relaxation_energy_in_the_first_supercell_eV": 0.07, "change_in_a_larger_supercell_eV": -0.21}]}}}}, "HSE06": {"method": {"name": "HSE06 supercell at one k-point, with the atoms relaxed from where r²SCAN left them after a search in PBEsol, and corrected for its size, with r²SCAN's changes of energy in a larger supercell of 280 atoms", "program": "Our DFT code, after the semilocal runs in VASP 6.6.1, with our own scripts for the search, the relaxations and the size correction", "known_error": "Levels of a 4f shell weren't checked against measurement. In r²SCAN, Eu's lay 1.1 and 2.9 eV nearer the valence band, in two crystals, than an empirical model of spectra puts them."}, "values": {"host_band_gap_eV": 5.3, "stable_charges": [2, 1, 0, -1], "transition_levels": [{"charges": "+2/+1", "above_valence_band_eV": 0.66, "below_conduction_band_eV": 4.63}, {"charges": "+1/0", "above_valence_band_eV": 1.35, "below_conduction_band_eV": 3.95}, {"charges": "0/-1", "above_valence_band_eV": 4.73, "below_conduction_band_eV": 0.56}], "capture_of_a_carrier": {"charge_before": 1, "captures": "electron", "zero_phonon_line_eV": 3.95, "relaxation_energy_eV": 0.51, "mean_phonon_energy_meV": 65, "huang_rhys_factor": 7.8, "classical_barrier_to_nonradiative_capture_eV": 5.86, "emission_peak_if_radiative_eV": 3.44, "emission_width_at_300_K_eV": 0.46}}}, "DD-RSH-CAM": {"method": {"name": "DD-RSH-CAM supercell at one k-point, with the atoms relaxed from where r²SCAN left them after a search in PBEsol, and corrected for its size, with r²SCAN's changes of energy in a larger supercell of 280 atoms", "program": "Our DFT code, after the semilocal runs in VASP 6.6.1, with our own scripts for the search, the relaxations and the size correction", "known_error": "Levels of a 4f shell weren't checked against measurement. In r²SCAN, Eu's lay 1.1 and 2.9 eV nearer the valence band, in two crystals, than an empirical model of spectra puts them."}, "values": {"host_band_gap_eV": 5.56, "stable_charges": [2, 1, 0, -1], "transition_levels": [{"charges": "+2/+1", "above_valence_band_eV": 0.83, "below_conduction_band_eV": 4.73}, {"charges": "+1/0", "above_valence_band_eV": 1.48, "below_conduction_band_eV": 4.08}, {"charges": "0/-1", "above_valence_band_eV": 4.93, "below_conduction_band_eV": 0.62}], "capture_of_a_carrier": {"charge_before": 1, "captures": "electron", "zero_phonon_line_eV": 4.08, "relaxation_energy_eV": 0.5, "mean_phonon_energy_meV": 67, "huang_rhys_factor": 7.4, "classical_barrier_to_nonradiative_capture_eV": 6.42, "emission_peak_if_radiative_eV": 3.58, "emission_width_at_300_K_eV": 0.47}}}}, "agreement": "The functionals r²SCAN, HSE06 and DD-RSH-CAM agree that this defect can turn positive (a donor level) or negative (an acceptor level), and that it is stable at a charge of +2, +1, 0 and −1. A level counts here however deep it is, and needn't dope the crystal. Of the levels that can be compared, (+1/0) differs most: r²SCAN, HSE06 and DD-RSH-CAM put it 30%, 25% and 27% of the way up their gaps, and differ by 5% of the gap. These results aren't independent: the hybrids start from r²SCAN's structures and spins, or from each other's, and try no other charge, and r²SCAN takes HSE06's band edges.", "formation_energy_from_the_elements_in_mid_gap": {"about": "The guest comes from its element at 0 K, and any atom that it replaces returns to its own, so no compound limits their chemical potentials. The Fermi level is in the middle of HSE06's gap, and each method has its own lowest charge there. The elements have r²SCAN's structures and magnetic orders in each method, but for weak moments and moves worth under 0.05 eV, and any change that r²SCAN found in a larger supercell is added in each. Unless it's noted otherwise, the r²SCAN and rev-vdW-DF2 values are VASP's, shifted by our DFT code's difference from it on single points in r²SCAN. The HSE06 value comes from the same code and supercells as its levels, with no dispersion forces. The rev-vdW-DF2 value comes from single points in VASP on r²SCAN's structures and spins, at each charge within 0.5 eV of the lowest in r²SCAN. HSE06's and rev-vdW-DF2's formation energies haven't been checked against measurements. HSE06's value rests on elemental Ce, and a hybrid is poorly suited to a metal with partly filled d bands.", "r²SCAN": {"program": "VASP, shifted towards our DFT code", "charge": 0, "energy_eV": 17.54}, "HSE06": {"program": "our DFT code", "charge": 0, "energy_eV": 16.91, "by_charge_with_fermi_level_at_valence_band_top_eV": {"+2": 14.9, "+1": 15.57, "0": 16.91, "−1": 21.65}}, "rev-vdW-DF2": {"program": "VASP, shifted towards our DFT code", "charge": 0, "energy_eV": 17.35}, "agreement": {"on_the_sign": "they agree", "spread_eV": 0.63, "spread_as_percent_of_the_mean_size": 4}}, "explaining_quantities": {"about": "These are for the first supercell, and the charges that came out stable, except those whose energy is only an estimate. Each functional relaxes from the last one's structure, and stops once it's predicted to gain under 8 meV more (16 in r²SCAN, after its first step), so distances may be a few hundredths of an Å off its own minimum, or still the last one's. One k-point can split bonds that should be equal, by as much as 6% for a soft centre in a narrow gap, and so a splitting of that size doesn't show a real distortion. A guest's move off its site may be false too. Orbitals are Kohn–Sham ones at the supercell's one k-point, which misses the band edges, and count from that functional's own valence-band top with no correction for the cell's charge, so they aren't transition levels. The nearest atoms needn't all be bonded.", "host_band_edges_on_r²SCAN's_structure_with_the_mean_potentials_aligned": {"r²SCAN": {"valence_band_top_eV": 0.0, "conduction_band_bottom_eV": 4.33}, "HSE06": {"valence_band_top_eV": -0.6, "conduction_band_bottom_eV": 4.7}}, "host_static_permittivity_in_r²SCAN_principal_values": [5.8, 5.8, 5.8], "r²SCAN": {"moments_and_shares": "within VASP's atomic spheres", "nearest_atoms_of_the_replaced_atom_Å": {"C": [1.54, 1.54, 1.54, 1.54]}, "by_charge": {"+2": {"nearest_atoms_Å": {"C": [1.85, 2.01, 2.01, 2.01]}, "guest_off_its_site_Å": 0.34, "largest_move_of_a_host_atom_Å": 0.65, "the_cell's_moment_μB": 0, "highest_filled_orbital": {"eV": -0.33, "percent_on_the_guest": 17}, "lowest_empty_orbital": {"eV": 1.3, "percent_on_the_guest": 64}}, "+1": {"nearest_atoms_Å": {"C": [1.89, 2.0, 2.02, 2.02]}, "guest_off_its_site_Å": 0.25, "largest_move_of_a_host_atom_Å": 0.6, "the_cell's_moment_μB": 1, "moment_on_the_guest_μB": 0.33, "highest_filled_orbital": {"eV": 1.22, "percent_on_the_guest": 47}, "lowest_empty_orbital": {"eV": 1.9, "percent_on_the_guest": 44}}, "0": {"nearest_atoms_Å": {"C": [1.97, 1.98, 2.0, 2.0]}, "guest_off_its_site_Å": 0.05, "largest_move_of_a_host_atom_Å": 0.47, "the_cell's_moment_μB": 0, "highest_filled_orbital": {"eV": 1.25, "percent_on_the_guest": 40}, "lowest_empty_orbital": {"eV": 3.77, "percent_on_the_guest": 94}}, "-1": {"nearest_atoms_Å": {"C": [1.99, 2.0, 2.01, 2.02]}, "guest_off_its_site_Å": 0.05, "largest_move_of_a_host_atom_Å": 0.48, "the_cell's_moment_μB": 1, "moment_on_the_guest_μB": 0.59, "highest_filled_orbital": {"eV": 4.34, "percent_on_the_guest": 72}, "lowest_empty_orbital": {"eV": 4.72, "percent_on_the_guest": 75}}}}, "HSE06": {"moments_and_shares": "Hirshfeld's and Voronoi's, in our DFT code", "nearest_atoms_of_the_replaced_atom_Å": {"C": [1.54, 1.54, 1.54, 1.54]}, "by_charge": {"+2": {"nearest_atoms_Å": {"C": [1.84, 2.0, 2.0, 2.0]}, "guest_off_its_site_Å": 0.34, "largest_move_of_a_host_atom_Å": 0.64, "the_cell's_moment_μB": 0, "highest_filled_orbital": {"eV": -0.36, "percent_on_the_guest": 8}, "lowest_empty_orbital": {"eV": 2.29, "percent_on_the_guest": 27}}, "+1": {"nearest_atoms_Å": {"C": [1.89, 2.0, 2.01, 2.01]}, "guest_off_its_site_Å": 0.24, "largest_move_of_a_host_atom_Å": 0.59, "the_cell's_moment_μB": 1, "moment_on_the_guest_μB": 0.26, "highest_filled_orbital": {"eV": 1.24, "percent_on_the_guest": 25}, "lowest_empty_orbital": {"eV": 2.64, "percent_on_the_guest": 21}}, "0": {"nearest_atoms_Å": {"C": [1.97, 1.97, 1.99, 2.0]}, "guest_off_its_site_Å": 0.05, "largest_move_of_a_host_atom_Å": 0.46, "the_cell's_moment_μB": 0, "highest_filled_orbital": {"eV": 1.26, "percent_on_the_guest": 20}, "lowest_empty_orbital": {"eV": 5.12, "percent_on_the_guest": 40}}, "-1": {"nearest_atoms_Å": {"C": [2.0, 2.0, 2.03, 2.04]}, "guest_off_its_site_Å": 0.06, "largest_move_of_a_host_atom_Å": 0.5, "the_cell's_moment_μB": 1, "moment_on_the_guest_μB": 0.89, "highest_filled_orbital": {"eV": 4.1, "percent_on_the_guest": 81}, "lowest_empty_orbital": {"eV": 5.88, "percent_on_the_guest": 6}}}}, "DD-RSH-CAM": {"moments_and_shares": "Hirshfeld's and Voronoi's, in our DFT code", "nearest_atoms_of_the_replaced_atom_Å": {"C": [1.54, 1.54, 1.54, 1.54]}, "by_charge": {"+2": {"nearest_atoms_Å": {"C": [1.85, 2.0, 2.0, 2.0]}, "guest_off_its_site_Å": 0.34, "largest_move_of_a_host_atom_Å": 0.64, "the_cell's_moment_μB": 0, "highest_filled_orbital": {"eV": -0.38, "percent_on_the_guest": 7}, "lowest_empty_orbital": {"eV": 2.65, "percent_on_the_guest": 20}}, "+1": {"nearest_atoms_Å": {"C": [1.89, 2.0, 2.01, 2.02]}, "guest_off_its_site_Å": 0.23, "largest_move_of_a_host_atom_Å": 0.58, "the_cell's_moment_μB": 1, "moment_on_the_guest_μB": 0.21, "highest_filled_orbital": {"eV": 1.18, "percent_on_the_guest": 21}, "lowest_empty_orbital": {"eV": 2.95, "percent_on_the_guest": 19}}, "0": {"nearest_atoms_Å": {"C": [1.97, 1.97, 2.0, 2.0]}, "guest_off_its_site_Å": 0.05, "largest_move_of_a_host_atom_Å": 0.46, "the_cell's_moment_μB": 0, "highest_filled_orbital": {"eV": 1.19, "percent_on_the_guest": 20}, "lowest_empty_orbital": {"eV": 5.64, "percent_on_the_guest": 32}}, "-1": {"nearest_atoms_Å": {"C": [2.0, 2.0, 2.04, 2.04]}, "guest_off_its_site_Å": 0.06, "largest_move_of_a_host_atom_Å": 0.49, "the_cell's_moment_μB": 1, "moment_on_the_guest_μB": 0.87, "highest_filled_orbital": {"eV": 3.62, "percent_on_the_guest": 71}, "lowest_empty_orbital": {"eV": 6.17, "percent_on_the_guest": 6}}}}}, "structure": {"host": {"relaxed_in": "r²SCAN", "relaxed_by": "our DFT code", "origin_choice": 2, "cell": {"a": 3.56}, "sites": [["C", "8a", 0.125, 0.125, 0.125]], "starting_structure": "a measured one from the Crystallography Open Database"}, "defect_in_r²SCAN": {"supercell_vectors_Å": [[7.119, -7.119, 0.0], [7.119, 0.0, 7.119], [0.0, -7.119, 7.119]], "the_16_nearest_atoms_from_the_guest_by_charge_Å": {"+2": [["C", -1.05, 1.07, 1.07], ["C", -0.77, -1.31, -1.31], ["C", 1.32, 0.79, -1.31], ["C", 1.32, -1.31, 0.78], ["C", -1.68, -0.14, 1.69], ["C", -1.68, 1.7, -0.14], ["C", 0.15, 1.69, 1.69], ["C", -1.58, -2.01, -0.22], ["C", -1.58, -0.22, -2.01], ["C", 0.23, -2.0, 1.59], ["C", 0.23, 1.59, -2.01], ["C", 2.02, -0.22, 1.59], ["C", 2.02, 1.59, -0.22], ["C", -2.47, -1.06, 0.69], ["C", -2.47, 0.7, -1.06], ["C", -0.68, -1.06, 2.48]], "+1": [["C", -1.07, 1.1, 1.1], ["C", -0.89, -1.27, -1.27], ["C", 1.29, -1.26, 0.91], ["C", 1.29, 0.91, -1.26], ["C", -1.71, -0.08, 1.74], ["C", -1.71, 1.74, -0.08], ["C", 0.11, 1.74, 1.73], ["C", -1.65, -1.95, -0.17], ["C", -1.65, -0.16, -1.96], ["C", 0.19, -1.95, 1.67], ["C", 0.19, 1.67, -1.95], ["C", 1.98, -0.16, 1.67], ["C", 1.98, 1.67, -0.17], ["C", 0.16, -1.97, -1.98], ["C", 2.0, -1.97, -0.14], ["C", -2.52, -1.0, 0.75]], "0": [["C", -1.1, 1.16, 1.16], ["C", -1.1, -1.17, -1.16], ["C", 1.2, 1.13, -1.13], ["C", 1.2, -1.14, 1.13], ["C", -1.79, 1.83, 0.04], ["C", -1.79, 0.04, 1.84], ["C", -1.79, -0.05, -1.84], ["C", -1.79, -1.84, -0.04], ["C", 0.09, 1.83, -1.83], ["C", 0.09, -1.83, 1.83], ["C", 0.02, 1.83, 1.84], ["C", 0.01, -1.84, -1.84], ["C", 1.88, 1.83, -0.04], ["C", 1.89, -0.04, 1.83], ["C", 1.88, 0.03, -1.83], ["C", 1.88, -1.83, 0.03]], "-1": [["C", -1.11, 1.17, 1.16], ["C", -1.11, -1.17, -1.17], ["C", 1.21, -1.14, 1.13], ["C", 1.21, 1.14, -1.14], ["C", -1.79, 1.83, 0.04], ["C", -1.79, 0.04, 1.83], ["C", -1.79, -1.84, -0.04], ["C", -1.79, -0.04, -1.84], ["C", 0.02, 1.83, 1.82], ["C", 0.1, -1.83, 1.83], ["C", 0.1, 1.83, -1.83], ["C", 0.02, -1.83, -1.83], ["C", 1.88, 1.83, -0.04], ["C", 1.88, -0.03, 1.83], ["C", 1.88, -1.83, 0.03], ["C", 1.88, 0.03, -1.83]]}}}, "notes": {"on all the methods": ["Charges from +4 to −4 were calculated, in a supercell of 128 atoms whose images lie 10.1 Å apart. There, at one mean-value k-point, away from Γ, VASP relaxed 57 defect structures with PBEsol, and then, with r²SCAN, the best at each charge that the defect held. A relaxation stops, often at its first step in the second functional, once it is predicted to gain under 4 meV more in the first or 8 meV in the second (16 after its first step), and that gain is counted. One that runs out of steps may have up to 50 meV left. The size correction (after Kumagai and Oba) uses a static permittivity of 5.8. Of the structures in PBEsol, 24 began from random distortions, at charges of +2, +1, 0 and −1. Where PBEsol left other forms near the best there, the lowest few were relaxed in r²SCAN too. That stage found no clearly lower state that is counted. Its best at +4 and +3 was so far from stable in PBEsol that it was taken no further.", "At a charge of 0 and −1 the larger supercell changed the energy by far more than is usual, so the two cells may have relaxed to different structures, and the energies and levels there are less sure.", "Only the nearest neighbours are listed, so longer bonds may be left out.", "Every value leaves out spin–orbit coupling, which in r²SCAN hardly changes the host's gap.", "The host was relaxed with its symmetry kept. On a coarser k-mesh that both codes took, VASP's gap with the supercell's PAW files differs from our DFT code's in HSE06 by −0.018 eV (−0.3%), and in DD-RSH-CAM by −0.009 eV (−0.2%).", "DD-RSH-CAM's share of exact exchange comes from the electronic permittivity in r²SCAN, and wasn't made self-consistent. Fitted to the screening in the random-phase approximation on r²SCAN's bands, its inverse range is 1.68 Å⁻¹.", "The search can still miss a lower structure. In 91 settled defects of a random sample, twelve further random starting structures at each charge that they held lowered the least energy at some Fermi level by over 0.1 eV in 11, in r²SCAN's first supercell. The median of those falls was 0.4 eV (17% of the gap), and the largest 1.9 eV. Counting unstable charges too, 27 of 424 states fell by over 0.1 eV. This record's values include no such further random structures.", "To scale any error here, 0.1 eV is 1.9% of this crystal's gap in HSE06. The tests and other runs of ours that the methods' notes cite mostly used earlier builds of the programs."], "on r²SCAN": ["Aligned by the mean electrostatic potential, HSE06's valence-band top lies 0.60 eV below r²SCAN's, and its conduction-band bottom 0.38 eV above r²SCAN's, whose gap is 4.33 eV with the supercell's settings. Unless it is said below, a deep level stays put while those edges move, so its depth changes by that edge's shift.", "With r²SCAN, VASP also relaxed the states that are stable or nearly so in a larger supercell, of 280 atoms whose images lie 12.8 Å apart, and corrected them likewise. That changed their energies by −0.25 eV at +2, −0.41 eV at +1, −0.71 eV at 0 and −0.92 eV at −1. The results include those changes, while the structures are the first cell's. Any other charge takes the change of the nearest one that was repeated. Counting from the valence-band top, the first cell alone gave (+2/+1) at 0.95 eV; (+1/0) at 1.87 eV; (0/−1) at 4.99 eV. A still larger cell might move (+2/+1), (+1/0), (0/−1) and the formation energy by up to as much again, either way.", "At a charge of 0, it has 4 C at 1.97 to 2.00 Å, where C had 4 C at 1.54 Å. At a charge of −1, with one unpaired electron and 78% of the atoms' spin on one Ce, it has 4 C at 1.99 to 2.02 Å, where C had 4 C at 1.54 Å. At a charge of +1, with one unpaired electron and 37% of the atoms' spin on one Ce, it has 4 C at 1.89 to 2.02 Å, where C had 4 C at 1.54 Å. At a charge of +2, it has 4 C at 1.85 to 2.01 Å, where C had 4 C at 1.54 Å, and lies 0.3 Å off the site.", "At a charge of +1 the defect can capture an electron from the conduction-band bottom, which frees 3.73 eV. The atoms then move, by 2.6 amu^½ Å in mass-weighted distance, and give 0.50 eV to phonons, so the emission peaks at 3.23 eV. That relaxation includes its change of +0.03 eV from the first supercell to the larger one in r²SCAN, since that cell changed the two charges' energies unequally. By the forces that set off that motion, the phonons' mean energy is 63 meV, and so the Huang–Rhys factor is 7.9. That makes the band 0.42 eV wide at half its height in the cold, and 0.46 eV at 300 K. The two states' parabolas cross 5.3 eV up, which is the classical barrier to capture without light. Any error in HSE06's gap passes into these energies. Stiff modes rule the phonons' mean energy, so the Huang–Rhys factor is a lower bound. This isn't the light of a transition within Ce's own d or f shells, which wasn't calculated. In our tests of an earlier version of this method in GaN, emission peaks were 0.15 to 0.9 eV too low, or 4 to 26% of its gap.", "Where Ce has a partly filled d or f shell, its levels are less sure, since r²SCAN misplaces such a shell. Spin–orbit coupling is left out, though it is strong in the f shell of Ce.", "These numbers aren't settled, and are only for information. With the Fermi level at the valence-band top, the formation energy came out at 29.80 eV at a charge of −2, 37.45 eV at −3 and 45.33 eV at −4.", "The supercell's shape and volume were held, and the strain around this Ce reaches its images, so the formation energies may be too high or too low.", "The size correction reaches 2.0 eV in the first supercell, so the energy at a charge of +2 is less sure. HSE06 often makes so wide a gap too narrow, by a few tenths of an eV or, in the widest, by over 2 eV, so levels may lie further from one edge or both than is given, and one just inside the true gap may be missed. The edges' error also passes into the formation energies of charged states, and of those with a shallow or localised carrier.", "The chemical potentials rest on energies at 0 K in r²SCAN, by our DFT code, of the elements, the host and any competing phases, each relaxed within its symmetry and searched for lower magnetic states in small cells. Those phases were picked from lists of known and predicted crystals by earlier calculations and learned potentials' estimates, so one may have been missed. Unmeasured cells that seem to be only the host with a little of the guest weren't counted.", "Carbon's chemical potential is diamond's own, counted from graphite."], "on HSE06": ["Our DFT code then relaxed the perfect cell and seven of the defect's structures in HSE06, on the same lattice. The perfect cell's atoms hardly moved. The valence-band top is the perfect cell's highest level, moved by HSE06's step from its k-point to the true top, and the gap of 5.3 eV is HSE06's by our DFT code.", "At each structure's end our DFT code searched for a lower electronic state, with the net spin free. The atoms were held in that search, so it can miss a state that is lower only once they have moved. For the states that count it found none more than 0.03 eV lower.", "With r²SCAN, VASP also relaxed the states that are stable or nearly so in a larger supercell, of 280 atoms whose images lie 12.8 Å apart, and corrected them likewise. That changed their energies by −0.25 eV at +2, −0.41 eV at +1, −0.71 eV at 0 and −0.92 eV at −1. HSE06 wasn't run in that cell, and its energies at those charges are given the same changes. A still larger cell might move a level by up to as much again, either way. Any other charge takes the change of the nearest one that was repeated.", "As the Fermi level rises through the gap, the defect's charge goes from +2 to +1, then 0, then −1. (+2/+1) lies 0.66 eV above the valence-band top and 4.63 eV below the conduction-band bottom. (+1/0) lies 1.35 eV above the valence-band top and 3.95 eV below the conduction-band bottom. (0/−1) lies 4.73 eV above the valence-band top and 0.56 eV below the conduction-band bottom.", "Counting from the valence-band top, the study from r²SCAN's energies, in the same gap, has (+2/+1) at 0.79 eV; (+1/0) at 1.57 eV; (0/−1) at 4.78 eV.", "At a charge of 0, it has 4 C at 1.98 Å, where C had 4 C at 1.54 Å. At a charge of +1, with one unpaired electron and 60% of the atoms' spin on one Ce and three C, it has 4 C at 1.89 to 2.01 Å, where C had 4 C at 1.54 Å. At a charge of −1, with one unpaired electron and 87% of the atoms' spin on one Ce, it has 4 C at 2.00 to 2.04 Å, where C had 4 C at 1.54 Å. At a charge of +2, it has 4 C at 1.84 to 2.00 Å, where C had 4 C at 1.54 Å, and lies 0.3 Å off the site.", "In HSE06 some of the charge is in a band at a charge of −4, so that state is left out.", "The defect's own relaxation in HSE06 gained 0.01 eV at +2, 0.01 eV at +1, 0.01 eV at 0, 0.05 eV at −1, 0.03 eV at −2 and 0.03 eV at −3.", "At a charge of +1 the defect can capture an electron from the conduction-band bottom, which frees 3.95 eV. The atoms then move, by 2.5 amu^½ Å in mass-weighted distance, and give 0.51 eV to phonons, so the emission peaks at 3.44 eV. That relaxation includes its change of +0.03 eV from the first supercell to the larger one in r²SCAN, since that cell changed the two charges' energies unequally. By the forces that set off that motion, the phonons' mean energy is 65 meV, and so the Huang–Rhys factor is 7.8. That makes the band 0.43 eV wide at half its height in the cold, and 0.46 eV at 300 K. The two states' parabolas cross 5.9 eV up, which is the classical barrier to capture without light. Any error in HSE06's gap passes into these energies. Stiff modes rule the phonons' mean energy, so the Huang–Rhys factor is a lower bound. This isn't the light of a transition within Ce's own d or f shells, which wasn't calculated. This hybrid's light, as it's calculated here, wasn't checked against measurement.", "Where Ce has a partly filled d or f shell, its levels are less sure, since its starting structures and spins come from semilocal functionals, and a hybrid too can misplace such a shell. Spin–orbit coupling is left out, though it is strong in the f shell of Ce.", "HSE06 often makes so wide a gap too narrow, by a few tenths of an eV or, in the widest, by over 2 eV, so levels may lie further from one edge or both than is given, and one just inside the true gap may be missed."], "on DD-RSH-CAM": ["Our DFT code then relaxed the perfect cell and seven of the defect's structures in DD-RSH-CAM, on the same lattice. The perfect cell's atoms hardly moved. The valence-band top is the perfect cell's highest level, moved by DD-RSH-CAM's step from its k-point to the true top, and the gap of 5.6 eV is DD-RSH-CAM's by our DFT code. DD-RSH-CAM's share of exact exchange falls from 100% at short range to 17% at long range, which is the inverse of the crystal's electronic permittivity, and is half way between at 0.3 Å.", "At each structure's end our DFT code searched for a lower electronic state, with the net spin free. The atoms were held in that search, so it can miss a state that is lower only once they have moved. At a charge of −3 it found a state 0.05 eV lower, with a net moment of 1.0 μB, which isn't counted, since a carrier is in a band or a wide orbital there, which gains too much by exchange with itself in so small a cell.", "With r²SCAN, VASP also relaxed the states that are stable or nearly so in a larger supercell, of 280 atoms whose images lie 12.8 Å apart, and corrected them likewise. That changed their energies by −0.25 eV at +2, −0.41 eV at +1, −0.71 eV at 0 and −0.92 eV at −1. DD-RSH-CAM wasn't run in that cell, and its energies at those charges are given the same changes. A still larger cell might move a level by up to as much again, either way. Any other charge takes the change of the nearest one that was repeated.", "As the Fermi level rises through the gap, the defect's charge goes from +2 to +1, then 0, then −1. (+2/+1) lies 0.83 eV above the valence-band top and 4.73 eV below the conduction-band bottom. (+1/0) lies 1.48 eV above the valence-band top and 4.08 eV below the conduction-band bottom. (0/−1) lies 4.93 eV above the valence-band top and 0.62 eV below the conduction-band bottom.", "Counting from the valence-band top, the study from r²SCAN's energies, in HSE06's gap of 5.3 eV, has (+2/+1) at 0.79 eV; (+1/0) at 1.57 eV; (0/−1) at 4.78 eV. That puts (+2/+1) 4.51 eV, (+1/0) 3.73 eV and (0/−1) 0.52 eV below HSE06's conduction-band bottom.", "At a charge of 0, it has 4 C at 1.97 to 2.00 Å, where C had 4 C at 1.54 Å. At a charge of +1, with one unpaired electron and 60% of the atoms' spin on one Ce and three C, it has 4 C at 1.89 to 2.02 Å, where C had 4 C at 1.54 Å. At a charge of −1, with one unpaired electron and 87% of the atoms' spin on one Ce, it has 4 C at 2.00 to 2.04 Å, where C had 4 C at 1.54 Å. At a charge of +2, it has 4 C at 1.85 to 2.00 Å, where C had 4 C at 1.54 Å, and lies 0.3 Å off the site.", "In DD-RSH-CAM some of the charge is in a band at a charge of −4, so that state is left out.", "The defect's own relaxation in DD-RSH-CAM gained 0.01 eV at +2, 0.01 eV at +1, 0.01 eV at 0, 0.04 eV at −1, 0.03 eV at −2 and 0.06 eV at −3.", "At a charge of +1 the defect can capture an electron from the conduction-band bottom, which frees 4.08 eV. The atoms then move, by 2.4 amu^½ Å in mass-weighted distance, and give 0.50 eV to phonons, so the emission peaks at 3.58 eV. That relaxation includes its change of +0.03 eV from the first supercell to the larger one in r²SCAN, since that cell changed the two charges' energies unequally. By the forces that set off that motion, the phonons' mean energy is 67 meV, and so the Huang–Rhys factor is 7.4. That makes the band 0.43 eV wide at half its height in the cold, and 0.47 eV at 300 K. The two states' parabolas cross 6.4 eV up, which is the classical barrier to capture without light. Any error in DD-RSH-CAM's gap passes into these energies. Stiff modes rule the phonons' mean energy, so the Huang–Rhys factor is a lower bound. This isn't the light of a transition within Ce's own d or f shells, which wasn't calculated. This hybrid's light, as it's calculated here, wasn't checked against measurement.", "Where Ce has a partly filled d or f shell, its levels are less sure, since its starting structures and spins come from semilocal functionals, and a hybrid too can misplace such a shell. Spin–orbit coupling is left out, though it is strong in the f shell of Ce."]}, "run_times": ["HSE06 single point, with a search for lower states, in our DFT code, 2 runs (128 atoms): 127 to 159 s each on 8 vCPUs (AMD EPYC).", "HSE06 relaxation, with a search for lower states, in our DFT code, 8 runs (128 atoms): 114 to 4,816 s each on 8 vCPUs (AMD EPYC, Intel Xeon).", "HSE06 band edges of the host in our DFT code (2 atoms): 4 s on 16 vCPUs (AMD EPYC).", "DD-RSH-CAM single point, with a search for lower states, in our DFT code, 2 runs (128 atoms): 154 to 202 s each on 8 vCPUs (AMD EPYC).", "DD-RSH-CAM relaxation, with a search for lower states, in our DFT code, 8 runs (128 atoms): 118 to 16,776 s each on 8 vCPUs (AMD EPYC, Intel Xeon).", "DD-RSH-CAM band edges of the host in our DFT code (2 atoms): 6 s on 16 vCPUs (AMD EPYC).", "HSE06 single point of a reference in our DFT code, 2 runs (1 to 4 atoms): 16 to 27 s each on 8 vCPUs (AMD EPYC).", "r²SCAN single point, with a search for lower states, in our DFT code, 5 runs (128 atoms): 28 to 124 s each on 8 vCPUs (AMD EPYC, Intel Xeon).", "r²SCAN single point of a reference in our DFT code, 2 runs (1 to 4 atoms): 4 to 6 s each on 8 vCPUs (AMD EPYC).", "G₀W₀ of the host in our DFT code (2 atoms): 8 s on 16 vCPUs (AMD EPYC).", "G₀W₀ of a doped supercell in our DFT code, 2 runs (128 atoms): 121 to 130 s each on 16 vCPUs (Intel Xeon)."]}